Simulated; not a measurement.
{"formula": "Ti2NbAlB8", "space_group": "P6/mmm", "property": "plasma frequency and Fermi velocity", "method": {"name": "r²SCAN", "program": "The DFT code and BoltzTraP2 26.3.1", "known_error": "In our tests on 28 metals, its plasma frequencies missed the measured ones by 13% in the median and were mostly too high, most of all in the magnets Fe and FeSn, at 1.7 and 2.6 times the measured."}, "notes": ["BoltzTraP2 interpolated the bands from 1056 irreducible k-points. The sums over the Fermi surface are at 300 K, without spin–orbit coupling. The plasma frequency is Drude's, unscreened. All electrons are taken to have one mean free path λ, which isn't calculated. Correlations that make electrons heavier are left out."], "values": {"plasma_frequency_eV": 4.05, "rms_fermi_velocity_1e5_m_per_s": 4.88, "resistivity_times_mean_free_path_1e-16_ohm_m2": 16.6, "lowest_plasma_frequency_eV": 3.61, "highest_plasma_frequency_eV": 4.25, "resistivity_times_mean_free_path_along_best_axis_1e-16_ohm_m2": 13.9, "resistivity_times_mean_free_path_along_worst_axis_1e-16_ohm_m2": 26.6}, "structure": {"cell": {"a": 3.03, "c": 13.137}, "sites": [["Ti", "2e", 0, 0, 0.2478], ["Nb", "1a", 0, 0, 0], ["Al", "1b", 0, 0, 0.5], ["B", "4h", "1/3", "2/3", 0.1296], ["B", "4h", "1/3", "2/3", 0.377]], "relaxed_in": "r²SCAN", "starting_structure": "a calculated one, made by putting other elements into a structure from the Materials Project or the Crystallography Open Database and relaxing it with the learned potential PET-OMat"}, "ground_state": {"method": "r²SCAN", "program": "dft", "energy_above_hull_meV_per_atom": 34, "magnetic_order": "none"}, "notes_on_the_results": {"notes": ["The plasma frequency is 4.25 eV in the ab plane and 3.61 along c, with a root mean square of 4.05. On their own k-mesh, these sums have 0.23 states per eV and atom at the Fermi level.", "The resistivity times λ is 13.9 × 10⁻¹⁶ Ω m² in the ab plane and 26.6 along c, with a harmonic mean of 16.6."]}, "run_times": {"this_property": ["r²SCAN single point with band energies (12 atoms, 507 k-points, bands at 81 k-points): 10 s on 4 vCPUs (AMD EPYC).", "r²SCAN single point with band energies, 6 runs (12 atoms, 507 k-points): from 6 s (bands at 156 k-points) to 13 s (bands at 1,056 k-points) on 16 vCPUs (AMD EPYC), summing to 49 s.", "BoltzTraP2, band interpolation and Boltzmann transport, 4 runs (12 atoms, 8 bands): from 8 s (81 irreducible k-points) to 15 s (1,056 irreducible k-points) on 4 vCPUs (Intel Xeon), summing to 42 s.", "Together these used 17 vCPU-minutes."]}}